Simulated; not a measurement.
{"formula": "Ca4SiN4", "space_group": "P2_1/c", "property": "Seebeck coefficient against doping and temperature", "of": {"carriers": "electrons"}, "method": {"name": "Boltzmann equation at a constant relaxation time, on r²SCAN's bands with spin–orbit coupling", "program": "The DFT code and BoltzTraP2 26.3.1", "known_error": "In our only tests with gaps over 1 eV in r²SCAN, on three oxides and TiCoSb, whose gaps reach 2.2 eV, it fell short of all 14 measured coefficients, typically by a third. Our checks add no k-points between the lines that a note describes, so a value can occasionally be off by several times what they show, above all where many bands cross near an edge, as in a supercell."}, "notes": ["Each mass is that of one parabolic band with as many electrons and the same conductivity or Seebeck coefficient.", "The values without an axis are for grains of all orientations side by side. In so low a symmetry the axes are the conductivity's principal ones, which are found anew at each doping and temperature.", "While one sign of carrier conducts, the coefficient depends on how the relaxation time changes with energy, and not on its length. The second set of values has scattering in proportion to the density of states, which in doped crystals missed measurements by more, nearly always falling short, and sometimes had the wrong sign.", "The highest power factor is sought among the dopings of 10¹⁷ to 10²¹ per cm³ that give the coefficient the carriers' own sign, and leave the Fermi level within 0.5 eV of the gap.", "Doping only moves the Fermi level in the static crystal's bands, which is crude at 10²¹ per cm³. Phonon drag and polarons are left out, and whether the crystal can be so doped or so heated isn't calculated.", "The remaining notes are on the crystal's structure and ground state.", "The gap in r²SCAN is typically 20 to 30% too narrow, by our tests."], "caution": "The crystal's structure or ground state is in some doubt; see the notes after the results.", "values": {"net_doping_per_cm3": [1e+18, 1e+19, 1e+20, 1e+21], "seebeck_coefficient_microvolt_per_K": {"300 K": [-415, -224, -77, -20], "600 K": [-511, -315, -141, -34], "900 K": [-570, -373, -188, -51]}, "seebeck_coefficient_with_scattering_by_density_of_states_microvolt_per_K": {"300 K": [-363, -175, -37, -4], "600 K": [-449, -254, -80, 8], "900 K": [-501, -304, -118, 9]}, "seebeck_coefficient_by_axis_microvolt_per_K": {"best conducting": {"300 K": [-417, -226, -80, -24], "600 K": [-516, -321, -147, null], "900 K": [-578, -381, -197, null]}, "second": {"300 K": [-416, -226, -80, -25], "600 K": [-516, -321, -148, -45], "900 K": [-580, -383, -199, -59]}, "third": {"300 K": [-410, -219, -68, 49], "600 K": [-494, -298, -116, 56], "900 K": [-538, -340, -148, 37]}}, "conductivity_over_relaxation_time_1e18_per_ohm_m_s": {"300 K": [0.049, 0.48, 4.2, 20], "600 K": [0.043, 0.42, 3.7, 19], "900 K": [0.036, 0.35, 3.2, 17]}, "conductivity_over_relaxation_time_by_axis_1e18_per_ohm_m_s": {"best conducting": {"300 K": [0.063, 0.62, 5.5, 32], "600 K": [0.056, 0.55, 5.1, 30], "900 K": [0.049, 0.48, 4.5, 27]}, "second": {"300 K": [0.046, 0.45, 4.0, 24], "600 K": [0.041, 0.4, 3.7, 23], "900 K": [0.035, 0.35, 3.3, 20]}, "third": {"300 K": [0.038, 0.37, 3.0, 3.8], "600 K": [0.031, 0.3, 2.5, 4.1], "900 K": [0.023, 0.23, 1.9, 4.1]}}, "undoped_seebeck_coefficient_microvolt_per_K": {"900 K": -950}, "undoped_seebeck_coefficient_with_scattering_by_density_of_states_microvolt_per_K": {"900 K": -1007}, "undoped_seebeck_coefficient_by_axis_microvolt_per_K": {"best conducting": {"900 K": -944}, "second": {"900 K": -974}, "third": {"900 K": -926}}, "undoped_conductivity_over_relaxation_time_1e18_per_ohm_m_s": {"900 K": 0.0001}, "undoped_conductivity_over_relaxation_time_by_axis_1e18_per_ohm_m_s": {"best conducting": {"900 K": 0.00014}, "second": {"900 K": 9.9e-05}, "third": {"900 K": 6.5e-05}}, "undoped_carriers_of_each_sign_per_cm3": {"900 K": 2700000000000000.0}, "fermi_level_above_the_conduction_band_bottom_eV": {"300 K": [-0.06, 0.01, 0.12, 0.41], "600 K": [-0.18, -0.06, 0.1, 0.4], "900 K": [-0.33, -0.15, 0.06, 0.38]}, "conductivity_mass_in_electron_masses": {"300 K": [0.58, 0.59, 0.68, 1.4], "600 K": [0.66, 0.67, 0.75, 1.5], "900 K": [0.79, 0.8, 0.88, 1.7]}, "seebeck_mass_in_electron_masses": {"300 K": [0.54, 0.55, 0.58, 0.66], "600 K": [0.57, 0.58, 0.6, 0.56], "900 K": [0.6, 0.6, 0.62, 0.57]}, "highest_power_factor_over_relaxation_time_1e10_W_per_m_K2_s": {"300 K": 2.9, "600 K": 7.4, "900 K": 12}, "doping_at_that_power_factor_per_cm3": {"300 K": 3e+19, "600 K": 9e+19, "900 K": 2e+20}, "seebeck_coefficient_at_that_power_factor_microvolt_per_K": {"300 K": -138, "600 K": -146, "900 K": -158}, "gap_of_these_bands_eV": 1.85}, "structure": {"cell": {"a": 9.138, "b": 5.958, "c": 10.952, "beta": 116.29}, "sites": [["Ca", "4e", 0.0459, 0.0805, 0.3787], ["Ca", "4e", 0.149, 0.0776, 0.154], ["Ca", "4e", 0.3548, 0.6514, 0.2317], ["Ca", "4e", 0.4194, 0.244, 0.4563], ["Si", "4e", 0.233, 0.6464, 0.4516], ["N", "4e", 0.0941, 0.7458, 0.5114], ["N", "4e", 0.1626, 0.0684, 0.8256], ["N", "4e", 0.3001, 0.621, 0.8885], ["N", "4e", 0.3984, 0.5306, 0.6047]], "relaxed_in": "r²SCAN", "starting_structure": "a measured one from the Crystallography Open Database"}, "ground_state": {"method": "r²SCAN", "program": "dft", "energy_above_hull_meV_per_atom": 0, "magnetic_order": "none"}, "notes_on_the_results": {"notes": ["The bands have a gap of 1.85 eV, against a gap of 1.85 eV without spin–orbit coupling.", "Within 0.3 eV of their bottom, the conduction bands have minima at Γ (one valley).", "The sums count the calculated bands' states within 1.2 eV of the band edges, with BoltzTraP2's limit on the Fermi function's argument (fd._FD_XMAX) set to 60. For the second set, our script finds the mean squared velocity at each energy in bins of 0.005 meV, on up to eight randomly shifted k-meshes.", "BoltzTraP2 interpolated the bands from 561 k-points that symmetry leaves distinct, and misses further points near the edges by about 1 meV. The crystal's lattice planes lie up to 9.8 Å apart, so each k-point near a band edge was put on a line of 16 across the zone, at right angles to those planes. As a check, the sums were repeated with lines of half as many, and with a Fourier series that is smoother from one line to the next, each time with other random shifts. That changes the given tables of Seebeck coefficients and conductivities by 3% or less, with a coefficient's size taken as at least 86 μV/K and at most 500. Any that it changes by over 5%, or doesn't give, is null, as is an axis's coefficient wherever its conductivity is. So is any mass or power factor that rests on one, or itself changes by over 10%, or whose best doping isn't settled.", "The undoped values hang on the gap, and the coefficient above all on the assumption that electrons and holes have the same relaxation time. At 900 K they hold only for a perfect crystal, since a real one's defects can outnumber so few carriers. At 300 and 600 K so few carriers cross the gap that they aren't given.", "The remaining notes are on the crystal's structure and ground state.", "Learned potentials relaxed some other structures of this formula and put them higher, and DFT didn't calculate them, so one may still be lower."]}, "run_times": {"this_property": ["r²SCAN+SOC single point with band energies, 3 runs (36 atoms, 24 k-points): from 45 s (bands at 28 k-points) to 86 s (bands at 59 k-points) on 16 vCPUs (AMD EPYC), summing to 3.3 min.", "r²SCAN+SOC single point with band energies, 3 runs (36 atoms, 24 k-points): from 3.9 min (bands at 156 k-points) to 11 min (bands at 157 k-points) on 16 vCPUs (Intel Xeon), summing to 23 min.", "BoltzTraP2, band interpolation and Boltzmann transport, 3 runs (36 atoms, 26 bands): from 21 s (283 irreducible k-points) to 27 s (561 irreducible k-points) on 4 vCPUs (AMD EPYC), summing to 71 s.", "BoltzTraP2, band interpolation and search for valleys (36 atoms, 26 bands, 98 irreducible k-points): 2 s on 4 vCPUs (AMD EPYC).", "Together these used 7.2 vCPU-hours."]}}